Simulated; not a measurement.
{"formula": "KCe2NbO6", "space_group": "C2/m", "property": "altermagnetism and spin splitting", "method": {"name": "r²SCAN+U (U = 1 eV on Ce)", "program": "dft", "known_error": "Its classing of a given order agreed with a second analysis for all 137 antiferromagnets in our tests, so it is as sure as the calculated order and structure."}, "notes": ["These values belong to the calculated collinear order, which may well not be the real one, and another order would have others.", "The remaining notes are on the crystal's structure and ground state.", "In our tests on UO₂, CeO₂ and CeF₃, the gap in r²SCAN+U was about 1 to 3 eV too narrow (against the measured gaps in Chen and Kaltsoyannis, J. Phys. Chem. C 126, 11426, 2022; Lukens et al., Chemical Science, 2023; and Itoh et al., Journal of Luminescence, 2009).", "r²SCAN+U can choose the wrong magnetic order, or give one to a crystal that really has none."], "caution": "The crystal's structure or ground state is in some doubt; see the notes after the results.", "structure": {"cell": {"a": 12.633, "b": 5.743, "c": 8.832, "beta": 105.78}, "sites": [["K", "4i", 0.1151, 0, 0.4807], ["Ce", "4i", 0.1294, 0, 0.9286], ["Ce", "4i", 0.4103, 0, 0.7935], ["Nb", "4i", 0.3414, 0, 0.2975], ["O", "4g", 0, 0.2511, 0], ["O", "4i", 0.3239, 0, 0.4971], ["O", "8j", 0.0477, 0.2688, 0.7067], ["O", "8j", 0.237, 0.2323, 0.1694]], "relaxed_in": "r²SCAN+U (U = 1 eV on Ce)", "starting_structure": "a guess, made by putting other elements into another crystal's structure, and relaxing or resizing it with learned potentials"}, "values": {"is_altermagnet": false, "largest_spin_moment_within_a_sphere_μB": 0.93}, "ground_state": {"method": "r²SCAN+U", "program": "dft", "energy_above_hull_meV_per_atom": 0, "magnetic_order": "antiferromagnetic", "kind_of_order_is_decided_in_this_method": false}, "notes_on_the_results": {"notes": ["In the calculated order, spins are opposed in all of the Ce2–Ce2 pairs at 3.73 Å and in all of the Ce1–Ce1 pairs at 3.81 Å. An element's sites are numbered as they come in the structure. The real crystal's pattern can be another.", "It isn't an altermagnet, since an inversion takes one spin's atoms to the other's, which makes the two spins' bands the same at every k-point. None of the orders that were searched is one.", "The remaining notes are on the crystal's structure and ground state.", "The magnetic order is undecided, since the lowest states are too close to rank with confidence.", "The gap depends on the order: in r²SCAN+U and on the same k-points, another state, with a net moment of 1.0 μB per formula unit, has a gap that is 0.06 eV narrower."]}}